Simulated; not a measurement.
{"formula": "Mn3N2", "space_group": "I4/mmm", "property": "electric field gradients and quadrupole couplings", "method": {"name": "r²SCAN", "program": "dft", "known_error": "In our tests on 74 crystals, none a known magnet or with a U, 83 quadrupole couplings lay typically 10% from the measured ones, but small ones can be far off, and in four salts with nearly degenerate d orbitals Fe's Mössbauer splittings were mostly 1.6 to 3 times too large."}, "notes": ["The gradients are for atoms at rest. Vzz is the tensor's principal value of largest size. A coupling is the size of eQVzz/h, for the isotope's tabulated quadrupole moment Q (Stone, IAEA, INDC(NDS)-0833, 2021). A site's number counts its element's sites in the structure's order.", "The gradients are those of the magnetic state, whose order, uneven filling of the orbitals or slight distortion can give a site a gradient or an asymmetry that the structure's symmetry forbids. Where it makes a site's atoms differ, the largest is given. An NQR line leaves out the hyperfine field of that order, which would split it.", "The remaining notes are on the crystal's structure and ground state.", "r²SCAN can give a metal moments that are too large, or that the real one lacks, and can choose the wrong order.", "r²SCAN's large moments on Mn made several metals' volumes over 5% too large in our tests."], "caution": "Some of these results are doubtful; see the notes after them.", "structure": {"cell": {"a": 2.961, "c": 12.063}, "sites": [["Mn", "2a", 0, 0, 0], ["Mn", "4e", 0, 0, 0.3336], ["N", "4e", 0, 0, 0.1603]], "relaxed_in": "r²SCAN", "starting_structure": "a calculated one from the Materials Project"}, "values": {"sites": {"Mn1": {"Vzz_1e21_V_per_m2": -13.6, "asymmetry": 0.0, "Vzz_axis": "along c (towards a neighbouring N)", "isotope": "55Mn", "quadrupole_coupling_size_MHz": 108, "highest_NQR_line_MHz": 32.5}, "Mn2": {"Vzz_1e21_V_per_m2": 2.5, "asymmetry": 0.0, "Vzz_axis": "along c (towards a neighbouring N)", "isotope": "55Mn", "quadrupole_coupling_size_MHz": 20.0, "highest_NQR_line_MHz": 6.0}, "N": {"Vzz_1e21_V_per_m2": -0.82, "asymmetry": 0.0, "isotope": "14N", "quadrupole_coupling_size_MHz": 0.407, "highest_NQR_line_MHz": 0.305}}}, "ground_state": {"method": "r²SCAN", "program": "dft", "energy_above_hull_meV_per_atom": 0, "magnetic_order": "antiferromagnetic"}, "notes_on_the_results": {"notes": ["By Löwdin's projections, Mn1's d orbitals hold 5.57 electrons, and dxy + dx²−y² − (dxz + dyz)/2 − dz² is −0.02, with z along the axis of Vzz; Mn2's d orbitals hold 5.42 electrons, and dxy + dx²−y² − (dxz + dyz)/2 − dz² is −0.06, with z along the axis of Vzz. These counts move charge from anions to cations, so they compare only between sites with like neighbours, and to about 0.03 electron. A positive imbalance makes Vzz more positive, but uneven p orbitals, which aren't counted, often outweigh it.", "At N, a coarser mesh of k-points may change the gradient by up to a quarter, or by 0.04 × 10²¹ V/m² where it is small."]}, "run_times": {"this_property": ["r²SCAN single point with electric field gradients, 2 runs (10 atoms, spin-polarised): 15 s (1,734 k-points) and 26 s (3,920 k-points) on 16 vCPUs.", "r²SCAN single point (10 atoms, 864 k-points, spin-polarised): 52 s on 4 vCPUs (Intel Xeon).", "Together these used 14 vCPU-minutes."]}}